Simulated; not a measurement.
{"formula": "K2Al2O(PO4)2", "space_group": "P-1", "property": "relaxed structure and formation energy", "method": {"name": "r²SCAN", "program": "dft", "known_error": "On oxides and halides in our tests, it missed measured formation enthalpies by 0.07 eV per atom and volumes by 1% on average. Its competing phases and elements may have used any of our builds. Put on one zero, their energies agreed within 0.13 meV per atom in nine of ten, but about one magnetic run in fifty ended in another state."}, "notes": ["The hull is built from a list of measured and predicted phases of these elements, in the same method. Most of those were relaxed by a learned potential and then loosely by DFT, which in a few left the potential's cell as it was.", "A label such as O1 counts that element's sites, in the structure's order.", "The formation energy is relative to bcc K, fcc Al, black P (measured enthalpies usually start from red P or else from white P, which lies higher) and O₂ molecules.", "Our list of phases has no other structure of this formula, so none was compared.", "The gap in r²SCAN is typically 20 to 30% too narrow, by our tests."], "structure": {"cell": {"a": 4.827, "b": 7.175, "c": 7.315, "alpha": 99, "beta": 105.49, "gamma": 109.92}, "sites": [["K", "2i", 0.1816, 0.8234, 0.6424], ["Al", "2i", 0.1672, 0.2398, 0.9764], ["P", "2i", 0.3702, 0.6645, 0.2441], ["O", "1a", 0, 0, 0], ["O", "2i", 0.0603, 0.6967, 0.2158], ["O", "2i", 0.28, 0.4285, 0.1994], ["O", "2i", 0.401, 0.2188, 0.5533], ["O", "2i", 0.4924, 0.7405, 0.0807]], "relaxed_in": "r²SCAN", "before_relaxation": {"source": "a calculated one from the Open Quantum Materials Database", "space_group": "P-1", "cell": {"a": 4.748, "b": 6.97, "c": 7.345, "alpha": 97.42, "beta": 108.61, "gamma": 108.17}, "sites": [["K", "2i", 0.2223, 0.813, 0.653], ["Al", "2i", 0.1719, 0.2395, 0.9709], ["P", "2i", 0.3914, 0.6639, 0.2525], ["O", "1a", 0, 0, 0], ["O", "2i", 0.0601, 0.6821, 0.224], ["O", "2i", 0.3277, 0.4261, 0.2021], ["O", "2i", 0.3689, 0.2194, 0.5417], ["O", "2i", 0.4903, 0.7557, 0.0874]]}}, "values": {"formation_energy_eV_per_atom": -2.77, "energy_above_hull_meV_per_atom": 18, "cohesive_energy_eV_per_atom": 5.52, "band_gap_eV": 5.57, "gap_is_direct": false, "least_direct_gap_eV": 5.8, "density_g_per_cm3": 2.54, "volume_Å3_per_atom": 14.72, "magnetic_order": "none", "dimensions_of_bonding": 3, "is_polar": false, "nearest_neighbours_Å": {"P–O": 1.49, "Al–O": 1.69, "K–O": 2.68}, "neighbours": {"K": "8 O at 2.68 to 3.39 Å [2 more O at 3.69 to 3.75 Å]", "Al": "4 O (1 at 1.69, 1 at 1.76 and 2 at 1.77 Å) [AlO₄ tetrahedron, angles 105 to 116°]", "P": "4 O (1 at 1.49, 1 at 1.55 and 2 at 1.56 Å)", "O1": "2 Al at 1.69 Å (180° apart) and 2 K at 3.19 Å", "O2 and O3": "1 P at 1.55 to 1.56 Å, 1 Al at 1.76 to 1.77 Å (P–O–Al 131°) and 1 K at 2.95 to 2.98 Å", "O4": "1 P at 1.49 Å and 3 K (1 at 2.68, 1 at 2.83 and 1 at 2.91 Å)", "O5": "1 P at 1.56 Å, 1 Al at 1.77 Å (P–O–Al 133°) and 2 K at 3.05 and 3.39 Å"}, "shortest_distances_of_other_pairs_Å": {"Al–Al": 3.38, "K–P": 3.4, "K–Al": 3.58}, "lowest_mixture_of_other_formulas": [{"formula": "K3Al2(PO4)3", "space_group": "Pna2_1", "share_of_atoms": 0.889, "formation_energy_eV_per_atom": -2.723, "structure_is_from": "the Materials Project"}, {"formula": "Al2O3", "space_group": "R-3c", "share_of_atoms": 0.111, "formation_energy_eV_per_atom": -3.308, "structure_is_from": "the Materials Project"}], "energy_above_that_mixture_meV_per_atom": 18}, "notes_on_the_results": {"notes": ["DFT reaches this structure both by itself and after a learned potential has taken the relaxation's first steps. No distortion of lower symmetry was looked for, except any that an order of spins or orbitals brings, so the crystal may be unstable against one.", "Through its 4 O, Al shares corners with 1 Al (Al–O–Al 180°) and 3 P. Through its 4 O, P shares corners with 3 Al. That count leaves out K.", "No moments survive from a start with parallel spins.", "The band gap is indirect, from the zone-boundary point k = (−0.5, 0.5, 0.5) to Γ. The least direct gap lies at Γ. Here k is in the reciprocal axes of the conventional cell."]}, "run_times": {"relaxation_and_ground_state": ["The learned potential PET-MAD, first guess at the structure, which DFT may not use (15 atoms): 15 s on 4 vCPUs (AMD EPYC).", "r²SCAN single point, 3 runs (15 atoms): from 11 s (60 k-points, spin-polarised) to 14 s (216 k-points) on 16 vCPUs (Intel Xeon), summing to 38 s.", "r²SCAN relaxation, 2 runs (15 atoms): 8 s (32 k-points, 8 steps) and 9 s (60 k-points, 6 steps) on 16 vCPUs (Intel Xeon).", "r²SCAN single point with band energies, 2 runs (15 atoms, 60 k-points): 13 s (bands at 185 k-points) and 15 s (bands at 29 k-points) on 16 vCPUs (Intel Xeon).", "r²SCAN single point with band energies (15 atoms, 60 k-points, bands at 15 k-points): 22 s on 4 vCPUs (Intel Xeon).", "Together these used 25 vCPU-minutes."]}}